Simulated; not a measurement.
{"formula": "Sr2LaRhO6", "space_group": "P2_1/c", "property": "phonon spectrum", "method": {"name": "harmonic phonons by finite displacements in r²SCAN", "program": "Our DFT code for the forces and phonopy 4.13 for the interpolation, with our own scripts for the force constants and sums", "known_error": "In our tests of r²SCAN, 11 of 136 crystals with a measured structure had an imaginary mode, and in 7 crystals whose lowest mode was at 20i to 73i cm⁻¹, VASP's lay within 9 cm⁻¹ of it."}, "notes": ["The force constants are from frozen waves at 8 distinct wavevectors, on a superlattice that is at least 11 Å across.", "The electrons are smeared by 0.15 eV, which weakens any anomaly that comes from the Fermi surface.", "The zone's boundary is listed only where a wave doubles the cell.", "The k-points can move a metal's low modes far: in our tests a denser mesh raised one by half in one metal, and made a large imaginary one real in another.", "The spectrum is that of this magnetic state, and weak moments that the real metal lacks could hide an instability.", "The dispersion's lines are in the reciprocal axes of the conventional cell, and run from Γ up to the wave that doubles the primitive cell. A point with * is interpolated, which is least sure for the lowest branches, and can make a real mode imaginary.", "A negative frequency is an imaginary one.", "Wavevectors q are in the reciprocal axes of the conventional cell.", "The remaining notes are on the crystal's structure and ground state.", "Without a U, r²SCAN can turn an insulating oxide or halide with moments into a metal.", "r²SCAN can give a metal moments that are too large, or that the real one lacks, and can choose the wrong order."], "caution": "Some of these results are doubtful; see the notes after them.", "structure": {"cell": {"a": 5.871, "b": 5.978, "c": 10.086, "beta": 124.35}, "sites": [["Sr", "4e", 0.2674, 0.0465, 0.7521], ["La", "2a", 0, 0, 0], ["Rh", "2d", 0.5, 0, 0.5], ["O", "4e", 0.1845, 0.0287, 0.2765], ["O", "4e", 0.2812, 0.6898, 0.0471], ["O", "4e", 0.3694, 0.2314, 0.0531]], "relaxed_in": "r²SCAN", "starting_structure": "a calculated one from the Alexandria database"}, "values": {"has_imaginary_modes": true, "most_imaginary_frequency_cm-1": -117, "most_imaginary_at": "q = (1/2, 1/2, 0)", "highest_frequency_cm-1": 689, "optical_frequencies_at_gamma_cm-1": [70, 81, 90, 91, 100, 107, 110, 114, 116, 122, 122, 128, 139, 144, 150, 151, 170, 171, 173, 177, 181, 189, 192, 201, 203, 226, 250, 260, 278, 287, 296, 305, 317, 324, 331, 337, 358, 359, 361, 365, 375, 376, 386, 389, 396, 404, 408, 467, 477, 482, 493, 502, 505, 508, 526, 621, 689], "frequencies_at_zone_boundary_cm-1": {"q = (1/2, 1/2, 0)": [-117, -117, 52, 52, 72, 72, 87, 87, 92, 92, 103, 103, 107, 107, 123, 123, 139, 139, 157, 157, 167, 167, 174, 174, 187, 187, 199, 199, 207, 207, 228, 228, 290, 290, 295, 295, 312, 312, 320, 320, 359, 359, 363, 363, 371, 371, 408, 408, 415, 415, 470, 470, 498, 498, 515, 515, 534, 534, 646, 646], "q = (1/2, 1/2, 1/2)": [-32, -32, 62, 62, 63, 63, 95, 95, 99, 99, 102, 102, 112, 112, 116, 116, 124, 124, 135, 135, 173, 173, 177, 177, 189, 189, 198, 198, 206, 206, 235, 235, 277, 277, 298, 298, 317, 317, 320, 320, 347, 347, 376, 376, 385, 385, 407, 407, 414, 414, 487, 487, 498, 498, 501, 501, 523, 523, 634, 634], "q = (1/2, 0, 0)": [22, 25, 56, 72, 86, 90, 91, 100, 100, 109, 109, 116, 132, 133, 139, 144, 145, 146, 153, 163, 163, 164, 174, 179, 182, 185, 186, 190, 224, 234, 263, 264, 288, 300, 302, 314, 317, 325, 326, 344, 352, 354, 358, 368, 369, 373, 375, 381, 409, 410, 419, 422, 509, 513, 520, 525, 542, 542, 683, 684], "q = (0, 1/2, 1/2)": [27, 27, 70, 70, 83, 83, 84, 84, 100, 100, 103, 103, 124, 124, 142, 142, 153, 153, 155, 155, 170, 170, 172, 172, 177, 177, 186, 186, 217, 217, 264, 264, 270, 270, 302, 302, 319, 319, 332, 332, 358, 358, 363, 363, 376, 376, 376, 376, 408, 408, 414, 414, 508, 508, 522, 522, 539, 539, 685, 685], "q = (0, 0, 1/2)": [44, 44, 52, 52, 94, 94, 100, 100, 110, 110, 116, 116, 126, 126, 133, 133, 139, 139, 157, 157, 167, 167, 182, 182, 193, 193, 198, 198, 227, 227, 277, 277, 284, 284, 306, 306, 337, 337, 351, 351, 366, 366, 378, 378, 381, 381, 389, 389, 420, 420, 432, 432, 483, 483, 506, 506, 522, 522, 677, 677], "q = (0, 1/2, 0)": [60, 60, 72, 72, 80, 80, 93, 93, 104, 104, 110, 110, 116, 116, 142, 142, 153, 153, 164, 164, 170, 170, 177, 177, 181, 181, 198, 198, 224, 224, 263, 263, 283, 283, 304, 304, 315, 315, 342, 342, 352, 352, 368, 368, 377, 377, 387, 387, 409, 409, 427, 427, 501, 501, 515, 515, 534, 534, 674, 674], "q = (1/2, 0, 1/2)": [62, 62, 69, 69, 76, 76, 93, 93, 103, 103, 112, 112, 125, 125, 136, 136, 154, 154, 161, 161, 171, 171, 177, 177, 186, 186, 195, 195, 226, 226, 276, 276, 282, 282, 313, 313, 330, 330, 344, 344, 352, 352, 361, 361, 379, 379, 394, 394, 411, 411, 436, 436, 498, 498, 513, 513, 538, 538, 674, 674]}, "dispersion_cm-1": {"(ζ, 0, 0)": {"ζ = 0": [0, 0, 0, 70, 81, 90, 91, 100, 107, 110, 114, 116, 122, 122, 128, 139, 144, 150, 151, 170, 171, 173, 177, 181, 189, 192, 201, 203, 226, 250, 260, 278, 287, 296, 305, 317, 324, 331, 337, 358, 359, 361, 365, 375, 376, 386, 389, 396, 404, 408, 467, 477, 482, 493, 502, 505, 508, 526, 621, 689], "ζ = 1/4*": [43, 45, 52, 64, 79, 85, 95, 102, 106, 110, 110, 122, 122, 126, 129, 135, 140, 152, 159, 161, 164, 165, 177, 179, 189, 191, 196, 198, 225, 240, 264, 277, 286, 298, 309, 314, 327, 330, 330, 348, 349, 360, 363, 364, 374, 377, 377, 394, 410, 413, 434, 454, 497, 497, 508, 513, 525, 534, 661, 686], "ζ = 1/2": [22, 25, 56, 72, 86, 90, 91, 100, 100, 109, 109, 116, 132, 133, 139, 144, 145, 146, 153, 163, 163, 164, 174, 179, 182, 185, 186, 190, 224, 234, 263, 264, 288, 300, 302, 314, 317, 325, 326, 344, 352, 354, 358, 368, 369, 373, 375, 381, 409, 410, 419, 422, 509, 513, 520, 525, 542, 542, 683, 684]}, "(0, ζ, 0)": {"ζ = 0": [0, 0, 0, 70, 81, 90, 91, 100, 107, 110, 114, 116, 122, 122, 128, 139, 144, 150, 151, 170, 171, 173, 177, 181, 189, 192, 201, 203, 226, 250, 260, 278, 287, 296, 305, 317, 324, 331, 337, 358, 359, 361, 365, 375, 376, 386, 389, 396, 404, 408, 467, 477, 482, 493, 502, 505, 508, 526, 621, 689], "ζ = 1/4*": [35, 42, 64, 71, 79, 80, 91, 100, 104, 111, 112, 117, 118, 127, 128, 135, 140, 150, 160, 166, 168, 170, 174, 186, 187, 193, 194, 200, 224, 237, 264, 282, 285, 292, 304, 315, 315, 332, 340, 345, 349, 360, 371, 371, 377, 377, 383, 394, 396, 416, 431, 450, 494, 495, 508, 512, 525, 533, 649, 684], "ζ = 1/2": [60, 60, 72, 72, 80, 80, 93, 93, 104, 104, 110, 110, 116, 116, 142, 142, 153, 153, 164, 164, 170, 170, 177, 177, 181, 181, 198, 198, 224, 224, 263, 263, 283, 283, 304, 304, 315, 315, 342, 342, 352, 352, 368, 368, 377, 377, 387, 387, 409, 409, 427, 427, 501, 501, 515, 515, 534, 534, 674, 674]}, "(0, 0, ζ)": {"ζ = 0": [0, 0, 0, 70, 81, 90, 91, 100, 107, 110, 114, 116, 122, 122, 128, 139, 144, 150, 151, 170, 171, 173, 177, 181, 189, 192, 201, 203, 226, 250, 260, 278, 287, 296, 305, 317, 324, 331, 337, 358, 359, 361, 365, 375, 376, 386, 389, 396, 404, 408, 467, 477, 482, 493, 502, 505, 508, 526, 621, 689], "ζ = 1/4*": [24, 28, 57, 60, 70, 89, 97, 107, 109, 111, 114, 119, 124, 125, 130, 133, 141, 144, 154, 164, 167, 175, 176, 186, 187, 191, 200, 201, 225, 241, 266, 280, 285, 291, 302, 317, 330, 332, 349, 354, 356, 369, 371, 375, 381, 386, 388, 390, 402, 408, 457, 465, 480, 487, 505, 506, 511, 524, 647, 688], "ζ = 1/2": [44, 44, 52, 52, 94, 94, 100, 100, 110, 110, 116, 116, 126, 126, 133, 133, 139, 139, 157, 157, 167, 167, 182, 182, 193, 193, 198, 198, 227, 227, 277, 277, 284, 284, 306, 306, 337, 337, 351, 351, 366, 366, 378, 378, 381, 381, 389, 389, 420, 420, 432, 432, 483, 483, 506, 506, 522, 522, 677, 677]}}, "density_of_states": {"bin_width_cm-1": 40, "percent_of_modes": [1, 7, 13, 11, 13, 5, 3, 8, 8, 9, 5, 2, 6, 4, 0, 0, 2, 1], "percent_imaginary": 0.5}, "mean_frequency_cm-1": null, "zero_point_energy_meV_per_atom": null, "vibrational_entropy_J_per_K_mol_atoms": null, "isochoric_heat_capacity_J_per_K_mol_atoms": null}, "ground_state": {"method": "r²SCAN", "program": "our DFT code", "energy_above_hull_meV_per_atom": 47, "magnetic_order": "ferromagnetic"}, "notes_on_the_results": {"notes": ["The imaginary modes weren't calculated again with more k-points, although too few can make one where the bands are steep.", "There are imaginary modes at 2 of the 8 wavevectors that were calculated. The lowest calculated mode is 117i cm⁻¹ at q = (1/2, 1/2, 0). It has 77% of its kinetic energy on O and 15% on La. O moves furthest. So in r²SCAN the crystal would distort at 0 K, but that functional can invent such a mode in a magnetic metal. In our test it gave a stable ferromagnet (hcp Co) a mode of about 250i cm⁻¹ in two codes, where PBEsol has a real one at 266 cm⁻¹.", "The sums over the modes don't count as values, since they need every mode to be real. With every imaginary mode, which is 0.5% of all, taken as a real one of the same size, the sums over the zone give a mean frequency of 269 cm⁻¹, a zero-point energy of 50.0 meV per atom, and at 298 K an entropy of 25.7 and a heat capacity of 21.1 J/(K·mol of atoms). The lowest gap in the spectrum runs from 546 to 621 cm⁻¹.", "It's calculated as a metal, without LO–TO splitting, so if the real crystal has a gap, the top of each band of modes may be too low.", "The forces are those of its calculated ferromagnetic order at 0 K.", "The remaining notes are on the crystal's structure and ground state.", "The ground state leaves out spin–orbit coupling, which is strong on Rh, and can change or remove the moments, and with them the order and any gap."]}, "run_times": {"this_property": ["Our DFT code, r²SCAN single point, 145 runs (spin-polarised): from 37 s (20 atoms, 192 k-points) to 9.8 min (40 atoms, 96 k-points) on 16 vCPUs, summing to 6.3 h.", "phonopy, phonon spectrum and thermal properties from given force constants (20 atoms): 3 s on 4 vCPUs (AMD EPYC).", "phonopy, phonon density of states from given force constants (20 atoms): 2 s on 4 vCPUs (AMD EPYC).", "phonopy, phonon dispersion from given force constants (20 atoms): 1 s on 4 vCPUs (AMD EPYC).", "Together these used 101 vCPU-hours."]}}